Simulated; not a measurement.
{"formula": "NH4YbP2O7", "space_group": "P2_1/c", "property": "refractive index and optical absorption", "method": {"name": "r²SCAN by independent particles, moved to HSE06's gap, without excitons, local fields, phonons or spin–orbit coupling", "program": "dft", "known_error": "We have no test on compounds of ytterbium, and in our tests on 54 other crystals with direct gaps over 1.2 eV, it missed the refractive index measured below the gap by 3% on average."}, "notes": ["Spin–orbit coupling, which is left out, splits a partly filled f shell, and may change the gap and this spectrum markedly.", "The onsets share the error of HSE06's gap. We have no test on such magnets, and in our tests on 44 magnetic insulators of 3d metals HSE06 missed the measured gap by 0.7 eV on average.", "Coordinates of k are in the reciprocal axes of the conventional cell.", "The remaining notes are on the crystal's structure and ground state.", "r²SCAN binds trivalent Yb too weakly, by about 0.6 eV for each Yb atom beyond its usual error, and divalent YbCl₂ by 0.4, in our tests against measurement. It also puts Yb's filled 4f levels too high, which narrows the gap of a compound of divalent Yb or closes it.", "Beside the open 4f shell of trivalent Ce, Eu or Yb, the gap in r²SCAN usually opens at the 4f levels, and was 4 to 8 times too narrow in our tests on five oxides.", "With spin–orbit coupling a gap in r²SCAN is usually too narrow, so it needn't be nearer the real one than the gap without.", "r²SCAN can choose the wrong magnetic order, or give one to a crystal that really has none."], "caution": "Some of these results are doubtful; see the notes after them.", "values": {"refractive_index_at_long_wavelengths": 1.51, "electronic_permittivity": 2.29, "refractive_index_at_589_nm": 1.52, "refractive_index_at_589_nm_by_polarisation": {"at 22° from a": 1.51, "along b": 1.52, "at 36° from c": 1.53}, "birefringence_at_long_wavelengths": 0.015, "birefringence_at_589_nm": 0.016, "abbe_number": 94, "onset_of_direct_absorption_at_1_per_μm_eV": 4.96, "onset_above_band_gap_eV": 0.01, "onset_of_direct_absorption_at_10_per_μm_eV": 11.26, "direct_absorption_at_589_nm_per_μm": 0, "efficiency_of_an_ideal_solar_cell_0.5_μm_thick_by_direct_absorption_percent": 0.0}, "structure": {"cell": {"a": 7.525, "b": 10.941, "c": 8.616, "beta": 104.39}, "sites": [["N", "4e", 0.1988, 0.1679, 0.0553], ["H", "4e", 0.108, 0.2371, 1.016], ["H", "4e", 0.1342, 0.102, 0.1079], ["H", "4e", 0.2359, 0.1315, 0.9583], ["H", "4e", 0.3153, 0.1985, 0.1378], ["Yb", "4e", 0.2329, 0.6022, 0.2513], ["P", "4e", 0.1346, 0.9014, 0.3162], ["P", "4e", 0.4448, 0.6387, 0.6819], ["O", "4e", 0.0154, 0.0026, 0.2211], ["O", "4e", 0.0799, 0.724, 0.7441], ["O", "4e", 0.1439, 0.5931, 0.9924], ["O", "4e", 0.3323, 0.6182, 0.5127], ["O", "4e", 0.3396, 0.5696, 0.7989], ["O", "4e", 0.3671, 0.0793, 0.7826], ["O", "4e", 0.4613, 0.727, 0.2314]], "relaxed_in": "r²SCAN", "starting_structure": "a measured one from the Crystallography Open Database"}, "ground_state": {"method": "r²SCAN", "program": "dft", "energy_above_hull_meV_per_atom": 0, "magnetic_order": "ferromagnetic", "kind_of_order_is_decided_in_this_method": false}, "notes_on_the_results": {"notes": ["The shift to HSE06's gap, of 3.95 eV, is probably set by d or f levels. It would then be false for the other transitions, and this spectrum far from the real one.", "Every transition is moved up by 3.95 eV, which makes the least direct gap 4.95 eV, as in HSE06. That is also its band gap.", "The transition across r²SCAN's least direct gap, at a point near k = (0.16, 0, −0.19), is forbidden or nearly so: its Kane energy 2|p|²/m is under 0.01 eV. No transition at that point up to 3.0 eV higher has a mean Kane energy of 1 eV.", "The polarisations' onsets lie close together: their spread, from where one reaches 1 per μm to where all do, is 0.04 eV.", "Up to 12 eV, the mean ε₂, smoothed by 0.1 eV, has a peak of 0.23 at 6.6 eV.", "The shift exceeds the gap that it corrects, so the strength of the absorption near the edge is uncertain. Where that absorption is strong, the index is uncertain too, even at long wavelengths. In a magnet one shift for all transitions is crude, and those within an ion's own shell, which colour many such crystals, are missing. r²SCAN misplaces the f levels of Yb, so the transitions from or to them are unreliable.", "The remaining notes are on the crystal's structure and ground state.", "The magnetic order is undecided, since the lowest states are too close to rank with confidence.", "The gap depends on the order: in r²SCAN and on the same k-points, another state, with opposed spins and no net moment, has a gap that is 0.08 eV wider.", "The ground state's band edges weren't searched for again with spin–orbit coupling, so its gap with that may be too wide."]}, "run_times": {"this_property": ["HSE06 single point with band energies (60 atoms, 12 k-points, bands at 8 k-points, spin-polarised): 44 min on 32 vCPUs (Intel Xeon).", "r²SCAN single point with independent-particle optics, with its SCF unconverged, 2 runs (60 atoms, 72 k-points, 177 empty bands, spin-polarised): 10 to 25 min each on 16 vCPUs.", "r²SCAN single point with independent-particle optics, 2 runs (60 atoms, 72 k-points, spin-polarised): 10 min (1 k-point for the optics, 94 empty bands) and 33 min (177 empty bands, k·p interpolation between the k-points) on 32 vCPUs (Intel Xeon).", "Together these used 56 vCPU-hours."]}}